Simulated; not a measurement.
{"material": "amorphous SiO₂/largely crystalline HfO₂ with an oxide layer of 75% Ti and 25% Tb", "family": "dipole layers between amorphous silica and largely crystalline hafnia", "design": {"dopant": "Tb", "codopant": "Ti", "share": 75}, "added_cations_1e14_per_cm2": {"Tb": 1.81, "Ti": 5.44}, "method": "Learned potentials made this structure. NEP89 quenched the two films, and PET-MAD relaxed them, and then, with every mass set to 25 u, melted the middle of the stack at 5000 K, held it at 3200 K for 4.5 ps, cooled it to 1400 K in 9 ps and then to 100 K, and relaxed it. r²SCAN in our DFT code at 500 eV (PAW, Γ point, dipole correction) then relaxed it for up to 12 steps, towards 0.12 eV/Å. Atoms tagged 0 stayed where the potentials put them, and those tagged 2 moved as one body. The undoped stacks' and crystalline oxides' values were calculated beforehand in our DFT code, with the same PAW files. A threshold shift is the vacuum step of a blank, which is the same stack with a layer of HfO₂, less this stack's. The learned potential is poor for open 4f shells, so it melted Y in place of Tb, and only the DFT relaxation tells the two apart. There Tb is trivalent, with its 4f electrons held in the core, so their levels are left out of the gap.", "check_against_measurements": "This method missed its check: for six elements, differences between mean shifts were 0.32 V off, where 0.25 was allowed and predicting no change gives 0.44. That supports a large change's direction, and not its size. The other quantities are unchecked. No measured shift was compared for Tb. Measured with Ti alone, in other stacks: about +0.25 V for 1 nm of its oxide (Maeng et al., Applied Physics Letters 96, 082905, 2010).", "limits": "There is no silicon channel, gate metal or fixed charge, and the layer was put at the interface by hand. The potentials have no explicit long-range electrostatics. PET-MAD's energies favour large dipoles more than r²SCAN's do, so it probably exaggerates differences between layers. The slab's free faces can set its gap. The melt's height is fixed by an assumed volume for each oxide, which the added thickness mostly repeats.", "note": "This is one small glass. Its step scatters from glass to glass by 0.6 to 1.2 V, depending on the layer, so only the mean of many is a prediction. A state's shares are as our DFT code divides it among the atoms, and another division would give other shares.", "caution": "Some of these results are doubtful; see the notes after them.", "zero_of_the_shifts": "The blank only adds HfO₂ to HfO₂, which should shift nothing, yet its vacuum step lies 0.26 ± 0.05 V from that of the stack with no layer, for an unknown cause. So the zero of these shifts is unsure by about that much, and those from the blank were mostly more negative than the measured ones. This layer's mean shift is negative from the blank and positive from the stack with no layer, so the calculation doesn't show which way it moves a threshold.", "threshold_shift_of_all_cells_V": {"mean": -0.127, "standard_error": 0.06, "cells": 128, "mean_from_the_stack_with_no_layer": 0.138}, "r2SCAN": {"vacuum_step_hafnia_less_silica_eV": -1.493, "slab_gap_eV": 3.375, "highest_filled_state_shares": {"O": 0.95, "Si": 0.03, "Hf": 0.01, "Ti": 0.02, "Tb": 0.0}, "lowest_empty_state_shares": {"O": 0.21, "Si": 0.01, "Hf": 0.02, "Ti": 0.76, "Tb": 0.0}, "threshold_shift_V": 0.719, "largest_force_left_eV_per_angstrom": 0.119, "dopants": {"Tb": {"effective_coordination_number": 4.98, "oxygen_bond_angstrom": 2.296, "share_of_its_oxygens_on_Si": 0.42, "share_of_its_oxygens_on_Hf": 0.58}, "Ti": {"effective_coordination_number": 4.26, "oxygen_bond_angstrom": 1.869, "share_of_its_oxygens_on_Si": 0.48, "share_of_its_oxygens_on_Hf": 0.43}}, "Si_O_Si_bridges": 38, "oxygens_on_one_Si": 20, "O_O_bonds": 0}, "structure_from_the_learned_potentials": {"cell_angstrom": [10.5, 10.5, 29.0], "elements": "O O O O O O Si O O O O Si O Si O O O O O O Si Si O O O Si O O Si Si O O Si O O O Si Si O O O Si O Si O Si O O O O O Si Si Si O O Si Si O Si O Si O Si O O O Si O O O Si O O O Hf O O O Hf Hf Hf O O O Hf Hf O O O O O O O O O O O Hf O O Hf O Hf O Hf O O Hf Hf O O Hf O O Hf Hf Hf O O O O O Hf Hf Hf O O O O O O Hf O O O Hf Hf O O Hf Hf O O O O Ti Ti O O O O Ti O O Tb O Ti O O Tb O O Ti Ti O O", "tags": "10001101011011010100010001101011110100110100101110011000110110110010001012112222121121221212222111111221211221212112211222212111121221121112221211111111111111111111111", "positions_angstrom": [[9.244, 5.324, 13.14], [0.661, 9.747, 8.33], [6.392, 0.08, 6.066], [7.056, 6.276, 7.955], [10.038, 3.123, 11.719], [7.44, 7.208, 12.82], [3.548, 4.322, 8.577], [3.544, 9.152, 15.574], [1.014, 5.761, 5.708], [1.748, 9.489, 10.897], [5.871, 7.892, 10.704], [2.032, 4.522, 6.007], [5.674, 5.433, 11.83], [6.429, 9.346, 10.102], [0.21, 8.219, 6.212], [8.747, 2.054, 9.633], [8.786, 9.761, 7.055], [3.501, 5.322, 9.831], [6.623, 9.384, 8.48], [3.448, 2.837, 9.225], [7.683, 5.137, 8.886], [5.978, 7.04, 12.079], [4.848, 4.446, 7.608], [6.923, 8.059, 6.13], [3.56, 4.6, 5.355], [10.206, 6.337, 9.692], [9.083, 9.647, 14.572], [0.083, 6.417, 8.119], [1.493, 10.383, 9.593], [8.781, 2.547, 8.08], [10.191, 8.737, 12.498], [1.218, 4.858, 15.624], [10.151, 0.3, 14.954], [8.717, 7.184, 15.158], [0.452, 0.403, 5.952], [9.101, 0.883, 12.027], [10.4, 6.648, 6.509], [6.131, 1.59, 6.633], [0.405, 5.311, 10.784], [1.904, 7.232, 12.212], [1.228, 3.154, 5.558], [10.378, 4.618, 12.175], [7.602, 1.926, 7.192], [0.953, 1.858, 6.519], [0.091, 7.768, 10.227], [5.069, 4.354, 6.001], [8.65, 5.931, 9.911], [7.938, 9.329, 10.733], [6.642, 4.269, 9.723], [2.431, 1.623, 7.128], [10.278, 2.245, 7.573], [9.806, 1.785, 10.842], [6.168, 3.955, 11.223], [3.51, 1.493, 8.32], [5.62, 2.829, 5.681], [5.017, 1.381, 7.786], [0.902, 8.266, 11.549], [6.652, 5.114, 16.419], [8.871, 6.285, 6.023], [8.152, 6.248, 13.998], [0.642, 1.17, 10.166], [7.275, 6.494, 6.364], [4.905, 2.976, 11.177], [2.021, 4.134, 14.447], [2.263, 4.556, 7.619], [8.531, 4.134, 7.948], [5.513, 0.07, 10.668], [10.399, 9.663, 6.885], [6.222, 5.468, 5.609], [3.064, 0.186, 9.13], [9.193, 1.698, 14.844], [7.186, 9.444, 6.945], [6.293, 9.748, 19.166], [4.375, 10.211, 23.633], [1.32, 9.089, 18.977], [6.198, 7.727, 19.175], [9.612, 2.565, 21.631], [7.872, 7.771, 23.587], [7.877, 10.214, 23.636], [6.123, 3.812, 23.215], [6.17, 2.588, 19.589], [7.874, 1.154, 22.11], [6.257, 8.736, 15.361], [7.842, 1.28, 20.019], [4.373, 2.518, 23.583], [0.607, 0.314, 18.318], [4.378, 6.399, 22.11], [9.624, 0.035, 21.822], [0.881, 6.679, 20.019], [4.372, 4.962, 23.641], [2.33, 2.582, 14.794], [2.618, 2.558, 21.63], [0.878, 4.958, 23.645], [9.62, 7.812, 21.63], [6.126, 0.036, 21.818], [2.65, 6.469, 17.891], [7.652, 3.884, 19.613], [4.224, 8.623, 18.547], [2.767, 2.486, 19.439], [7.905, 6.884, 19.961], [9.437, 9.75, 19.138], [6.127, 9.064, 23.208], [6.12, 2.562, 21.627], [4.218, 5.201, 18.172], [7.873, 4.963, 23.645], [9.681, 7.7, 19.321], [4.495, 6.49, 19.869], [0.868, 2.516, 23.586], [9.622, 3.813, 23.22], [2.661, 7.773, 19.473], [6.126, 5.283, 21.826], [5.406, 1.909, 13.283], [7.874, 6.402, 22.115], [7.809, 8.34, 17.792], [4.385, 1.327, 19.929], [2.628, 9.061, 23.208], [0.878, 6.396, 22.113], [9.385, 2.979, 19.634], [3.573, 4.564, 14.058], [2.634, 7.808, 21.623], [7.867, 2.52, 23.588], [4.382, 7.769, 23.581], [9.626, 5.286, 21.833], [0.965, 5.368, 17.539], [4.374, 1.15, 22.108], [8.006, 2.197, 16.555], [0.848, 1.634, 19.947], [7.868, 0.078, 16.655], [6.755, 2.623, 15.056], [0.883, 7.767, 23.58], [0.949, 0.32, 13.973], [2.626, 5.28, 21.823], [9.625, 9.065, 23.213], [9.407, 1.756, 18.01], [6.075, 6.213, 17.56], [0.876, 10.208, 23.639], [7.521, 1.767, 13.356], [4.696, 2.93, 14.905], [2.532, 1.03, 18.057], [2.622, 0.032, 21.819], [0.873, 1.148, 22.113], [2.624, 3.812, 23.216], [2.835, 1.603, 12.4], [6.127, 7.811, 21.623], [7.052, 10.352, 13.153], [2.625, 3.916, 17.984], [2.688, 0.796, 14.046], [7.942, 8.737, 15.927], [6.922, 5.473, 14.823], [0.262, 0.071, 16.415], [7.883, 4.2, 16.904], [6.378, 1.681, 17.787], [4.528, 1.231, 11.807], [5.186, 4.267, 16.471], [1.287, 4.493, 13.012], [4.427, 0.012, 17.492], [0.136, 4.206, 18.871], [8.559, 9.56, 12.404], [10.179, 6.836, 17.644], [4.564, 3.818, 19.529], [3.195, 5.62, 11.918], [4.746, 7.395, 13.08], [4.074, 10.21, 13.191], [7.817, 10.425, 18.528], [4.69, 8.894, 14.32], [4.158, 1.197, 15.587], [7.34, 3.322, 12.121]]}, "structure_after_r2SCAN": {"cell_angstrom": [10.5, 10.5, 29.0], "elements": "O O O O O O Si O O O O Si O Si O O O O O O Si Si O O O Si O O Si Si O O Si O O O Si Si O O O Si O Si O Si O O O O O Si Si Si O O Si Si O Si O Si O Si O O O Si O O O Si O O O Hf O O O Hf Hf Hf O O O Hf Hf O O O O O O O O O O O Hf O O Hf O Hf O Hf O O Hf Hf O O Hf O O Hf Hf Hf O O O O O Hf Hf Hf O O O O O O Hf O O O Hf Hf O O Hf Hf O O O O Ti Ti O O O O Ti O O Tb O Ti O O Tb O O Ti Ti O O", "tags": "10001101011011010100010001101011110100110100101110011000110110110010001012112222121121221212222111111221211221212112211222212111121221121112221211111111111111111111111", "positions_angstrom": [[9.552, 5.356, 13.041], [0.661, 9.747, 8.33], [6.392, 0.08, 6.066], [7.056, 6.276, 7.955], [10.17, 3.041, 11.765], [7.761, 7.306, 12.716], [3.548, 4.322, 8.577], [3.94, 9.164, 15.46], [1.014, 5.761, 5.708], [1.797, 9.431, 10.862], [5.981, 8.008, 10.754], [2.032, 4.522, 6.007], [5.916, 5.562, 11.83], [6.562, 9.415, 10.096], [0.21, 8.219, 6.212], [8.799, 2.064, 9.644], [8.786, 9.761, 7.055], [3.561, 5.359, 9.787], [6.623, 9.384, 8.48], [3.448, 2.837, 9.225], [7.683, 5.137, 8.886], [6.222, 7.152, 12.104], [4.848, 4.446, 7.608], [6.923, 8.059, 6.13], [3.56, 4.6, 5.355], [10.252, 6.252, 9.684], [9.379, 9.679, 14.48], [0.083, 6.417, 8.119], [1.518, 10.348, 9.583], [8.781, 2.547, 8.08], [10.332, 8.63, 12.501], [1.548, 4.794, 15.543], [10.503, 0.301, 14.782], [9.037, 7.209, 15.056], [0.452, 0.403, 5.952], [9.219, 0.801, 11.969], [10.4, 6.648, 6.509], [6.131, 1.59, 6.633], [0.515, 5.164, 10.66], [2.074, 7.144, 12.141], [1.228, 3.154, 5.558], [10.628, 4.536, 12.112], [7.602, 1.926, 7.192], [0.953, 1.858, 6.519], [0.158, 7.657, 10.26], [5.069, 4.354, 6.001], [8.683, 5.888, 9.921], [8.092, 9.343, 10.665], [6.643, 4.26, 9.705], [2.431, 1.623, 7.128], [10.278, 2.245, 7.573], [9.892, 1.759, 10.817], [6.29, 4.036, 11.252], [3.51, 1.493, 8.32], [5.62, 2.829, 5.681], [5.017, 1.381, 7.786], [1.035, 8.169, 11.526], [7.122, 5.147, 16.231], [8.871, 6.285, 6.023], [8.495, 6.302, 13.869], [0.72, 1.16, 10.142], [7.275, 6.494, 6.364], [4.912, 3.229, 11.3], [2.32, 4.047, 14.368], [2.263, 4.556, 7.619], [8.531, 4.134, 7.948], [5.726, 0.217, 10.615], [10.399, 9.663, 6.885], [6.222, 5.468, 5.609], [3.064, 0.186, 9.13], [9.578, 1.706, 14.68], [7.186, 9.444, 6.945], [6.949, 9.764, 19.092], [5.023, 10.231, 23.467], [2.018, 9.163, 18.732], [6.811, 7.748, 19.066], [10.26, 2.584, 21.465], [8.52, 7.791, 23.421], [8.526, 10.234, 23.47], [6.771, 3.832, 23.049], [6.794, 2.643, 19.432], [8.522, 1.173, 21.944], [6.615, 8.916, 15.559], [8.48, 1.313, 19.86], [5.021, 2.538, 23.416], [1.251, 0.357, 18.073], [5.026, 6.418, 21.943], [10.273, 0.054, 21.656], [1.518, 6.725, 19.839], [5.02, 4.981, 23.475], [2.635, 2.501, 14.76], [3.266, 2.578, 21.464], [1.526, 4.978, 23.479], [10.268, 7.832, 21.464], [6.775, 0.055, 21.652], [3.262, 6.52, 17.717], [8.3, 3.888, 19.376], [4.893, 8.636, 18.429], [3.391, 2.5, 19.273], [8.536, 6.874, 19.817], [10.122, 9.782, 18.976], [6.775, 9.083, 23.042], [6.768, 2.581, 21.461], [4.8, 5.24, 18.043], [8.521, 4.983, 23.479], [10.28, 7.725, 19.16], [5.106, 6.505, 19.731], [1.516, 2.536, 23.42], [10.27, 3.833, 23.054], [3.284, 7.819, 19.301], [6.774, 5.302, 21.659], [5.654, 1.918, 13.175], [8.523, 6.421, 21.949], [8.435, 8.353, 17.726], [5.016, 1.328, 19.752], [3.276, 9.08, 23.042], [1.526, 6.415, 21.947], [10.033, 2.981, 19.461], [3.862, 4.499, 14.009], [3.282, 7.827, 21.457], [8.515, 2.54, 23.422], [5.03, 7.789, 23.415], [10.274, 5.306, 21.667], [1.551, 5.428, 17.432], [5.022, 1.169, 21.942], [8.528, 2.256, 16.406], [1.47, 1.646, 19.759], [8.44, 0.113, 16.603], [7.116, 2.529, 14.975], [1.531, 7.786, 23.414], [1.216, 0.256, 13.705], [3.274, 5.3, 21.657], [10.274, 9.084, 23.047], [10.017, 1.823, 17.799], [6.636, 6.238, 17.399], [1.524, 10.227, 23.472], [7.726, 1.71, 13.244], [5.063, 2.9, 14.849], [3.156, 1.089, 17.87], [3.271, 0.052, 21.653], [1.522, 1.168, 21.946], [3.272, 3.832, 23.049], [2.993, 1.669, 12.296], [6.775, 7.83, 21.457], [7.202, 10.247, 13.177], [3.209, 3.963, 17.86], [2.928, 0.785, 13.905], [8.362, 8.781, 15.88], [7.26, 5.501, 14.623], [0.763, 0.091, 16.186], [8.394, 4.254, 16.628], [6.918, 1.732, 17.642], [4.677, 1.343, 11.72], [5.674, 4.288, 16.334], [1.558, 4.38, 12.926], [5.107, 0.043, 17.406], [0.737, 4.279, 18.773], [8.708, 9.442, 12.36], [10.781, 6.902, 17.478], [5.174, 3.833, 19.379], [3.451, 5.561, 11.883], [5.127, 7.543, 13.216], [4.3, 10.294, 13.043], [8.472, 10.441, 18.442], [5.155, 9.135, 14.292], [4.62, 1.145, 15.476], [7.483, 3.331, 12.064]]}, "notes_on_the_results": {"known_limit": "Where our DFT code holds a lanthanide's 4f shell in the core, it uses pslibrary's PAW files with an added f projector. That projector was set by agreement with VASP, so a repeat in VASP isn't wholly independent. "}, "run_times": ["melt and quench of 2 cells with the learned potential PET-MAD, 64 runs (167 atoms): 2,082 to 5,155 s each on 4 vCPUs (AMD EPYC, Intel Xeon).", "r²SCAN relaxation in our DFT code, 128 runs (167 atoms): 120 to 1,335 s each on 16 vCPUs (AMD EPYC, Intel Xeon).", "HSE06 single point in our DFT code, 4 runs (167 atoms): 457 to 1,070 s each on 16 vCPUs (AMD EPYC, Intel Xeon)."]}